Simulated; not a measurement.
{"formula": "CsLu(SeO4)2", "space_group": "P-3", "property": "electric field gradients and quadrupole couplings", "method": {"name": "r²SCAN", "program": "dft", "known_error": "In our tests on 74 crystals, 83 quadrupole couplings of various elements lay typically 10% from the measured ones, and within 25% four times in five, though small ones can be far off."}, "notes": ["The gradients are for atoms at rest. Vzz is the tensor's principal value of largest size. A coupling is the size of eQVzz/h, for the isotope's tabulated quadrupole moment Q (Stone, IAEA, INDC(NDS)-0833, 2021). A site's number counts its element's sites in the structure's order.", "Spin–orbit coupling is left out, which can move the gradients at and beside Lu. In our tests it moved some heavy elements' by next to nothing, and Bi's in Bi₂Se₃ by over half.", "The remaining notes are on the crystal's structure and ground state.", "The gap in r²SCAN is typically 20 to 30% too narrow, by our tests."], "structure": {"cell": {"a": 5.377, "c": 8.954}, "sites": [["Cs", "1a", 0, 0, 0], ["Lu", "1b", 0, 0, 0.5], ["Se", "2d", "1/3", "2/3", 0.2883], ["O", "2d", "1/3", "2/3", 0.1078], ["O", "6g", 0.0752, 0.3561, 0.352]], "relaxed_in": "r²SCAN", "starting_structure": "a guess, made by putting other elements into another crystal's structure, and relaxing or resizing it with learned potentials"}, "values": {"sites": {"Cs": {"Vzz_1e21_V_per_m2": 6.41, "asymmetry": 0.0, "isotope": "133Cs", "quadrupole_coupling_size_MHz": 0.532, "highest_NQR_line_MHz": 0.114}, "Lu": {"Vzz_1e21_V_per_m2": -4.28, "asymmetry": 0.0, "isotope": "175Lu", "quadrupole_coupling_size_MHz": 361, "highest_NQR_line_MHz": 77.4}, "Se": {"Vzz_1e21_V_per_m2": -6.39, "asymmetry": 0.0}, "O1": {"Vzz_1e21_V_per_m2": 18.1, "asymmetry": 0.0, "Vzz_axis": "along c (towards a neighbouring Se)", "isotope": "17O", "quadrupole_coupling_size_MHz": 11.2, "highest_NQR_line_MHz": 3.36}, "O2": {"Vzz_1e21_V_per_m2": 16.8, "asymmetry": 0.03, "Vzz_axis": "towards a neighbouring Se", "isotope": "17O", "quadrupole_coupling_size_MHz": 10.4, "highest_NQR_line_MHz": 3.12}}}, "ground_state": {"method": "r²SCAN", "program": "dft", "energy_above_hull_meV_per_atom": 0, "magnetic_order": "none"}, "notes_on_the_results": {"notes": ["By Löwdin's projections, O1's p orbital along the axis of Vzz holds 1.34 electrons, and the two across it 1.78 each on average; O2's p orbital along the axis of Vzz holds 1.39 electrons, and the two across it 1.80 each on average. These counts move charge from anions to cations, so they compare only between sites with like neighbours, and to about 0.03 electron. In our tests such counts followed large changes of a gradient, but not always those of about 10%."]}, "run_times": {"this_property": ["r²SCAN single point with electric field gradients (12 atoms, 192 k-points): 22 s on 4 vCPUs (Intel Xeon).", "r²SCAN single point (12 atoms, 192 k-points): 32 s on 4 vCPUs (Intel Xeon).", "Together these used 3.6 vCPU-minutes."]}}